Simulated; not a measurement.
{"formula": "Ca3Cu2Au4", "space_group": "C2/m", "property": "optical response and colour of a metal", "method": {"name": "r²SCAN", "program": "dft", "known_error": "In our tests on 21 metals, its reflectance near 633 nm missed the measured one by 4 percentage points in the median, but by 19 to 28 in copper, TiN and AuAl₂, and in an earlier test by 38 in VN."}, "notes": ["The spectrum is that of independent particles, without local fields or spin–orbit coupling. The free electrons' damping isn't calculated, but taken as 0.1 eV. The transitions between bands are smeared by 0.1 eV, and their lifetimes, which would smooth peaks and dips, are left out.", "A reflectance is a flat surface's at normal incidence, and the colour is that of its mirror reflection in daylight. They and ε are means over polarisations. The film is free-standing and has that mean ε, and the sunlight is AM1.5G. The sphere is far smaller than the wavelength, and a value for a range is a mean over photon energy.", "r²SCAN puts the filled d bands of Cu and Au too high, so any transitions from them begin too low, in a true metal by some tenths of an eV.", "The lowest plasmon is taken as the first energy at which ε₁ rises through zero with an ε₂ under 2, or under 5 if that zero is sharp. The strongest peak of energy loss can lie far higher. Over 8 eV ε₁ often grazes zero, so the plasmon can be many eV wide, and another zero could have counted. Its energy hasn't been tested against measurement."], "structure": {"cell": {"a": 10.47, "b": 4.563, "c": 8.572, "beta": 111.32}, "sites": [["Ca", "2a", 0, 0, 0], ["Ca", "4i", 0.3581, 0, 0.3128], ["Cu", "4i", 0.3375, 0, 0.6633], ["Au", "4i", 0.0883, 0, 0.4069], ["Au", "4i", 0.2824, 0, 0.928]], "relaxed_in": "r²SCAN", "starting_structure": "a calculated one from the Alexandria database"}, "values": {"unscreened_plasma_energy_of_free_electrons_eV": 4.86, "least_unscreened_plasma_energy_over_polarisations_eV": 3.79, "polarisation_of_plasmon_and_onset": "in the direction in which the crystal conducts best", "lowest_plasmon_eV": 8.17, "interband_onset_eV": null, "reflectance_percent": {"450 nm": 50, "550 nm": 59, "633 nm": 56, "650 nm": 56}, "permittivity_at_633_nm": {"ε1": -5.3, "ε2": 14}, "interband_ε2": {"0.5 eV": 62, "0.75 eV": 30, "1 eV": 14, "1.25 eV": 12, "1.5 eV": 15, "2 eV": 13, "3 eV": 6.8, "5 eV": 4.4}, "plasmonic_quality_−ε1/ε2_at_633_nm": 0.39, "colour_CIELAB": {"L*": 81, "a*": -5, "b*": 7, "C*": 9}, "sunlight_absorbed_by_an_opaque_piece_percent": 38, "daylight_through_a_10_nm_film_percent": 34, "width_of_hyperbolic_range_eV": 0.0, "absorption_of_a_small_sphere_in_water_um2_per_um3": {"400 to 700 nm": 27, "700 to 1350 nm": 8.2}, "mean_interband_ε2_from_800_to_2500_nm": 22}, "ground_state": {"method": "r²SCAN", "program": "dft", "energy_above_hull_meV_per_atom": 45, "magnetic_order": "none"}, "notes_on_the_results": {"notes": ["The free electrons' plasma energy is 4.86 eV (5.6 along b, 5.0 at 34° from c and 3.8 at 55° from a). The plasmon is given for light polarised in the direction in which the crystal conducts best. With the transitions between bands, the lowest plasmon lies at 8.17 eV, where that polarisation's ε₁ rises through zero and ε₂, with the free electrons' part, is 1.9.", "Up to 8 eV, the mean ε₂ of the transitions between bands has a local peak of 16 at 1.6 eV. For light polarised in the direction in which the crystal conducts best, the ε₂ of the transitions between bands is already over 1 at 0.3 eV, the lowest energy that is looked at, so no onset is given. A clear window, in which it stays under 1 just above the plasmon, is looked for only where the plasmon lies under 5 eV.", "At 633 nm, by axis, ε is −11 + 14i along b, −9.6 + 16i at 23° from c and 4.6 + 11i at 45° from a. Depending on the polarisation, the reflectance runs from 38 to 67%, a contrast of 29 points.", "The absorption of a small sphere of it in water has no strong, clear peak between 0.5 and 5 eV, but rises to 87 μm² per μm³ by 5 eV. The sphere's plasmon needs ε₁ near −3.5 and a small ε₂.", "From 3.63 eV to 6.05 eV, ε₁ is negative for one polarisation and positive for another, and that is the widest of several such stretches. But to count as hyperbolic it has to be larger in size than ε₂ in both, and no such range is 0.05 eV wide. Within that stretch it comes nearest at 4.48 eV, where ε is −1.9 + 4.7i along b and 0.72 + 5.1i at 55° from c."]}, "run_times": {"this_property": ["r²SCAN single point with independent-particle optics (9 atoms, 375 k-points, 144 bands, k·p interpolation between the k-points): 60 s on 16 vCPUs (AMD EPYC)."]}}